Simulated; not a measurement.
{"formula": "Sr2NiRuO6", "space_group": "I4/m", "property": "optical response and colour of a metal", "method": {"name": "r²SCAN+U (U = 2.4 eV on Ni)", "program": "dft", "known_error": "In our tests on 21 metals, its reflectance near 633 nm missed the measured one by 4 percentage points in the median, but by 19 to 28 in copper, TiN and AuAl₂, and in an earlier test by 38 in VN."}, "notes": ["The spectrum is that of independent particles, without local fields or spin–orbit coupling. The free electrons' damping isn't calculated, but taken as 0.1 eV. The transitions between bands are smeared by 0.1 eV, and their lifetimes, which would smooth peaks and dips, are left out.", "A reflectance is a flat surface's at normal incidence, and the colour is that of its mirror reflection in daylight. They and ε are means over polarisations. The film is free-standing and has that mean ε, and the sunlight is AM1.5G. The sphere is far smaller than the wavelength, and a value for a range is a mean over photon energy.", "These are the figures of the magnetic order that is given, and can change much with that order. The plasma energy and colour can be far off if the moments are false.", "The lowest plasmon is taken as the first energy at which ε₁ rises through zero with an ε₂ under 2, or under 5 if that zero is sharp. The strongest peak of energy loss can lie far higher. Over 8 eV ε₁ often grazes zero, so the plasmon can be many eV wide, and another zero could have counted. Its energy hasn't been tested against measurement.", "The remaining notes are on the crystal's structure and ground state.", "r²SCAN+U can choose the wrong magnetic order, or give one to a crystal that really has none."], "caution": "The crystal's structure or ground state is in some doubt; see the notes after the results.", "structure": {"cell": {"a": 5.502, "c": 7.936}, "sites": [["Sr", "4d", 0, 0.5, 0.25], ["Ni", "2a", 0, 0, 0], ["Ru", "2b", 0, 0, 0.5], ["O", "4e", 0, 0, 0.2575], ["O", "8h", 0.2231, 0.2917, 0]], "relaxed_in": "r²SCAN+U (U = 2.4 eV on Ni)", "starting_structure": "a calculated one from the Alexandria database"}, "values": {"unscreened_plasma_energy_of_free_electrons_eV": 1.63, "polarisation_of_plasmon_and_onset": "none, as they are those of the mean ε", "lowest_plasmon_eV": 11.03, "interband_onset_eV": null, "reflectance_percent": {"450 nm": 38, "550 nm": 36, "633 nm": 30, "650 nm": 29}, "permittivity_at_633_nm": {"ε1": 11, "ε2": 3.8}, "interband_ε2": {"0.5 eV": 1.8, "0.75 eV": 1.5, "1 eV": 1.4, "1.25 eV": 1.1, "1.5 eV": 1.2, "2 eV": 4.4, "3 eV": 4.2, "5 eV": 3.8}, "colour_CIELAB": {"L*": 66, "a*": -5, "b*": -3, "C*": 6}, "sunlight_absorbed_by_an_opaque_piece_percent": 74, "daylight_through_a_10_nm_film_percent": 43, "width_of_hyperbolic_range_eV": 0.0, "absorption_of_a_small_sphere_in_water_um2_per_um3": {"400 to 700 nm": 19, "700 to 1350 nm": 2.0}, "mean_interband_ε2_from_800_to_2500_nm": 1.3}, "ground_state": {"method": "r²SCAN+U", "program": "dft", "energy_above_hull_meV_per_atom": 8, "magnetic_order": "ferromagnetic"}, "notes_on_the_results": {"notes": ["The mean ε₁ first rises through zero at 0.65 eV, but with an ε₂ of 2.4 that is too damped to count as a plasmon. With such a loss a zero counts only if its width is under a fifth of its energy, and this one's width is 0.18 eV, which depends on the assumed damping. The lowest zero that is sharp, or has little loss, is the plasmon at 11.03 eV. By axis, the lowest plasmons are: none under 8 eV (a zero at 0.64 eV is too damped) across c and 0.67 eV along c.", "Up to 8 eV, the mean ε₂ of the transitions between bands has local peaks of 11 at 2.5 eV, 6.4 at 4.6 eV and 3.6 at 6.7 eV. It is already over 1 at 0.3 eV, the lowest energy that is looked at, so no onset is given. A clear window, in which it stays under 1 just above the plasmon, is looked for only where the plasmon lies under 5 eV.", "At 633 nm, depending on the polarisation, it reflects 31% across c and 28% along c, a contrast of 2 points by the unrounded values.", "Between 0.5 and 5 eV, a small sphere of it in water absorbs with its most prominent peak at 3.00 eV, where its cross-section for each volume is 45 μm² per μm³ and ε is −0.22 + 4.1i for the polarisation that absorbs most. The sphere's plasmon needs ε₁ near −3.5 and a small ε₂.", "From 2.72 eV to 3.04 eV, ε₁ is negative for one polarisation and positive for another. But to count as hyperbolic it has to be larger in size than ε₂ in both, and no such range is 0.05 eV wide. Within that stretch it comes nearest at 2.79 eV, where ε is −0.59 + 7.2i across c and 0.60 + 7.1i along c.", "The remaining notes are on the crystal's structure and ground state.", "The Ru ions lie on a symmetry axis and, by a rough count from the net moment, may have their d level partly filled. Uniform strains that split it led to no clearly lower state, but no run started from a Jahn–Teller distortion that alternates from ion to ion. So r²SCAN+U could have missed a gap that needs such a distortion, or an order of the orbitals or charges.", "The crystal comes out as a metal with its U, which suits insulators: a U favours moments, and an order of charges or orbitals that would open a gap can be missed.", "The ground state leaves out spin–orbit coupling, which is strong on Ru, and can change or remove the moments, and with them the order and any gap."]}, "run_times": {"this_property": ["r²SCAN+U single point with independent-particle optics (10 atoms, 1,024 k-points, 108 bands, k·p interpolation between the k-points, spin-polarised): 52 s on 16 vCPUs (AMD EPYC)."]}}